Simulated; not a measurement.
{"formula": "ZnSnBr4", "space_group": "C2/c", "property": "Mössbauer parameters", "of": {"nucleus": "119Sn"}, "method": {"name": "r²SCAN+rVV10", "program": "dft", "known_error": "In our tests its isomer shifts missed 27 measured ones by 0.12 mm/s on average, and its splittings were typically a quarter off, and too large for tin(II)."}, "notes": ["The parameters are for atoms at rest. Velocities are for the γ ray of 23.87 keV. The splitting has the sign of eQVzz, for the excited level's tabulated quadrupole moment Q of −132 mb (Stone, IAEA, INDC(NDS)-0833, 2021).", "The isomer shift is against CaSnO₃ or SnO₂, from the density at the nucleus by a straight line that is fitted to the measured shifts of 27 sites. How well it ranks similar crystals hasn't been tested.", "Spin–orbit coupling is left out, which can move the gradients at and beside Sn. In our tests it moved some heavy elements' by next to nothing, and Bi's in Bi₂Se₃ by over half.", "The remaining notes are on the crystal's structure and ground state.", "The gap of a halide in r²SCAN+rVV10 is typically 25 to 35% too narrow, by our tests."], "values": {"sites": {"Sn": {"isomer_shift_mm_per_s": 3.97, "quadrupole_splitting_mm_per_s": 0.54, "Vzz_1e21_V_per_m2": -6.52, "asymmetry": 0.14, "Vzz_axis": "along b"}}}, "structure": {"cell": {"a": 7.78, "b": 19.958, "c": 6.215, "beta": 128}, "sites": [["Zn", "4e", 0, 0.1288, 0.25], ["Sn", "4e", 0, 0.5906, 0.25], ["Br", "8f", 0.214, 0.0624, 0.6584], ["Br", "8f", 0.2399, 0.3062, 0.7548]], "relaxed_in": "r²SCAN+rVV10", "starting_structure": "a calculated one from the Alexandria database"}, "ground_state": {"method": "r²SCAN+rVV10", "program": "dft", "energy_above_hull_meV_per_atom": 63, "magnetic_order": "none"}, "notes_on_the_results": {"notes": ["By Löwdin's projections, Sn's valence shell holds 1.94 s and 1.44 p electrons, of which the p orbital along the axis of Vzz holds 0.52 electrons, and the two across it 0.46 each on average. These counts move charge from anions to cations, so they compare only between sites with like neighbours, and to about 0.03 electron. In our tests an imbalance of under 0.2 electron followed the gradient poorly. In a few test crystals an s electron was worth about +3.6 mm/s of shift, and a p electron −0.4."]}, "run_times": {"this_property": ["r²SCAN+rVV10 single point with electric field gradients (12 atoms, 96 k-points): 12 s on 16 vCPUs (Intel Xeon).", "r²SCAN+rVV10 single point (12 atoms, 96 k-points): 9 s on 16 vCPUs (AMD EPYC).", "Together these used 5.6 vCPU-minutes."]}}